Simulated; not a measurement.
{"formula": "HfNiGe", "space_group": "F-43m", "property": "second-order optical susceptibility", "method": {"name": "r²SCAN perturbation theory to third order, for the electrons at low frequency with the ions held", "program": "The DFT code, with our own scripts for the figures over directions", "known_error": "In our tests on CdTe, ZnGeP₂, GaAs and ZnO, whose gaps in r²SCAN are under 1.5 eV, the largest entries were 1.2, 1.2, 1.35 and 3.2 times those measured with infrared light (ZnO's by Zu et al., arXiv:2304.14532), and a smaller entry was far rougher."}, "notes": ["The response has local fields but no excitons, and keeps r²SCAN's own gap, which is about 0.7 eV on its k-mesh, though a mesh can miss the band edges.", "d is half of χ⁽²⁾, in Voigt's notation with x, y and z along a, b and c. Symmetry, and Kleinman's at low frequency, gives the entries that aren't listed, and all change sign in the inverted crystal.", "A powder's d is Kurtz and Perry's root mean square over orientations, which ignores phase matching. The largest d is a size, without its sign.", "A direction in square brackets is a lattice vector's.", "The values leave out spin–orbit coupling.", "The remaining notes are on the crystal's structure and ground state.", "In an intermetallic compound, boride, carbide or silicide of a transition metal, the gap in r²SCAN can be too wide as well as too narrow."], "structure": {"cell": {"a": 5.818}, "sites": [["Hf", "4a", 0, 0, 0], ["Ni", "4c", 0.25, 0.25, 0.25], ["Ge", "4b", 0.5, 0.5, 0.5]], "relaxed_in": "r²SCAN", "starting_structure": "a calculated one from the Open Quantum Materials Database"}, "values": {"powder_d_pm_per_V": 122, "largest_d_with_pump_and_harmonic_polarised_alike_pm_per_V": 167, "light_polarised_for_that_d": "along [111]", "d_pm_per_V": {"d14": -145}, "refractive_index": 4.202, "miller_ratio_pm_per_V": 0.026}, "ground_state": {"method": "r²SCAN", "program": "dft", "energy_above_hull_meV_per_atom": 0, "magnetic_order": "none"}, "notes_on_the_results": {"notes": ["Miller's ratio is the powder's d over the cube of the mean linear susceptibility. The run bounds its own numerical error at 0.13 pm/V in an entry of d."]}, "run_times": {"this_property": ["r²SCAN DFPT Raman tensors and χ⁽²⁾ with their ground state (3 atoms, 6×6×6 k-mesh, 9×9×9 k-mesh for the density and further k-points of its own for the field's response): 31 s on 16 vCPUs (Intel Xeon)."]}}